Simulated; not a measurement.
{"formula": "CaIr2Si2", "space_group": "I4/mmm", "property": "band gap", "method": {"name": "HSE06, without phonons or spin–orbit coupling", "program": "dft", "known_error": "In our tests HSE06 closed several narrow gaps, of up to 0.3 eV, and an optical one of 0.75 eV. A zero can also be false where the real crystal has a lower symmetry."}, "structure": {"cell": {"a": 4.087, "c": 9.98}, "sites": [["Ca", "2a", 0, 0, 0], ["Ir", "4d", 0, 0.5, 0.25], ["Si", "4e", 0, 0, 0.3738]], "relaxed_in": "r²SCAN", "starting_structure": "a calculated one from the Open Quantum Materials Database"}, "values": {"band_gap_eV": 0.0, "band_gap_with_spin_orbit_eV": null}, "ground_state": {"method": "r²SCAN", "program": "dft", "energy_above_hull_meV_per_atom": 0, "band_gap_eV": 0.0, "band_gap_with_spin_orbit_eV": 0.0, "magnetic_order": "none"}, "notes_on_the_results": {"notes": ["HSE06 with spin–orbit coupling wasn't run, since so plain a metal would have no gap with it either."]}, "run_times": {"this_property": ["HSE06 single point with band energies (5 atoms, 243 k-points, bands at 7 k-points): 12 s on 16 vCPUs (AMD EPYC)."]}}